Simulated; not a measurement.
{"formula": "CuTiF6", "space_group": "I4/mmm", "property": "effective masses", "method": {"name": "r²SCAN without spin–orbit coupling or phonons, as the bare bands' conductivity masses, averaged over each edge's carriers at 300 K", "program": "The DFT code and BoltzTraP2 26.3.1", "known_error": "We have no test on magnets, whose masses depend strongly on the functional."}, "notes": ["A carrier's mass is the harmonic mean over directions.", "The distance to the next band is the least at one k-point, among the states within 0.1 eV of the edge.", "A density-of-states mass is that of one band with both spins which would hold as many carriers.", "The moments are held in their order, which a real crystal may have lost at 300 K. Another order, even of nearly the same energy, can halve or double a heavy mass.", "Values are capped at 50 mₑ. A heavier mass is only rough, and the interpolation's noise can make it far too light.", "Coordinates of k are in the reciprocal axes of the conventional cell.", "The remaining notes are on the crystal's structure and ground state.", "r²SCAN can choose the wrong magnetic order, or give one to a crystal that really has none."], "caution": "Some of these results are doubtful; see the notes after them.", "structure": {"cell": {"a": 5.374, "c": 8.073}, "sites": [["Cu", "2a", 0, 0, 0], ["Ti", "2b", 0, 0, 0.5], ["F", "4e", 0, 0, 0.2725], ["F", "8h", 0.2518, 0.2518, 0]], "relaxed_in": "r²SCAN", "starting_structure": "a calculated one from the Alexandria database"}, "values": {"electron_mass_mₑ": 1.4, "electron_masses_by_direction_mₑ": {"in the ab plane": 0.92, "along c": "over 50"}, "electron_density_of_states_mass_mₑ": 2.8, "effective_density_of_conduction_states_at_300_K_per_cm3": 1.2e+20, "conduction_bottom_at": "Γ", "distance_to_the_next_conduction_band_of_its_spin_eV": 1.82, "distance_to_the_conduction_bottom_of_the_other_spin_eV": 1.9, "hole_mass_mₑ": 2.5, "hole_masses_by_direction_mₑ": {"in the ab plane": 8.8, "along c": 1.0}, "hole_density_of_states_mass_mₑ": 5.4, "effective_density_of_valence_states_at_300_K_per_cm3": 3.1e+20, "valence_top_at": "zone-boundary point k = (0.5, 0, 0.5)", "distance_to_the_next_valence_band_of_its_spin_eV": 1.04, "distance_to_the_valence_top_of_the_other_spin_eV": 0.84}, "ground_state": {"method": "r²SCAN", "program": "dft", "energy_above_hull_meV_per_atom": 13, "magnetic_order": "ferromagnetic", "kind_of_order_is_decided_in_this_method": false}, "notes_on_the_results": {"notes": ["Electrons, whose edge lies at Γ: 0.92 mₑ in the ab plane and 74000 along c, with a harmonic mean of 1.38. Their density-of-states mass, that of one band with both spins which would hold as many carriers as all their valleys do, is 2.77 mₑ. At the edge's own wavevector, the next band of its spin lies 1.92 eV higher. Among the states within 0.1 eV of the edge, that vertical distance falls to about 1.82 eV. The other spin's edge lies about 1.90 eV higher.", "The gap of these bands, 0.75 eV, is well under HSE06's, 4.20, but HSE06 can overstate the gaps of such compounds, so either may be the nearer.", "The remaining notes are on the crystal's structure and ground state.", "The crystal's relaxation began in space group Fm-3m with 8 atoms in the primitive cell, and didn't keep that symmetry.", "The crystal lies 13 meV per atom above another structure of this formula, one from the Materials Project in space group P-1.", "The magnetic order is undecided, since the lowest states are too close to rank with confidence.", "Without a U, the gap in r²SCAN of a compound with moments on an open d shell can be several times too narrow."]}, "run_times": {"this_property": ["r²SCAN single point with band energies, 2 runs (8 atoms, 7×7×7 k-mesh, spin-polarised): 14 s (bands at 1 k-point) and 16 s (bands at 50 k-points) on 4 vCPUs (AMD EPYC).", "r²SCAN single point with band energies, 4 runs (8 atoms, 7×7×7 k-mesh, spin-polarised): from 10 s (bands at 256 k-points) to 13 s (bands at 320 k-points) on 16 vCPUs (AMD EPYC), summing to 48 s.", "BoltzTraP2, band interpolation and Boltzmann transport (8 atoms, 2 bands, 545 irreducible k-points): 5 s on 4 vCPUs (AMD EPYC).", "Together these used 15 vCPU-minutes."]}}